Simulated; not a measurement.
{"formula": "RbPb2Ta3O10", "space_group": "P4/mmm", "property": "relaxed structure and formation energy", "method": {"name": "r²SCAN", "program": "dft", "known_error": "On oxides and halides in our tests, it missed measured formation enthalpies by 0.07 eV per atom and volumes by 1% on average. Its competing phases and elements may have used any of our builds. Put on one zero, their energies agreed within 0.13 meV per atom in nine of ten, but about one magnetic run in fifty ended in another state."}, "notes": ["A learned potential took the relaxation's first steps, and DFT finished it. No distortion of lower symmetry was looked for, except any that an order of spins or orbitals brings, so the crystal may be unstable against one.", "The values with spin–orbit coupling rest on a further run, with no atom moved. All the others leave it out. In our tests on four compounds of Pb, formation energies lay 0.12 eV per atom below measured enthalpies on average without the coupling, and 0.03 below with it.", "The hull is built from a list of measured and predicted phases of these elements, in the same method. Most of those were relaxed by a learned potential and then loosely by DFT, which in a few left the potential's cell as it was.", "In our tests the cohesive energies of 22 transition metals missed by 0.4 eV per atom on average, and a compound carries its elements' errors in proportion.", "Without spin–orbit coupling, which lowers free atoms of Tl, Pb, Bi and Po, the cohesive energy is too high.", "A label such as Ta1 counts that element's sites, in the structure's order.", "The formation energy is relative to bcc Rb, fcc Pb, bcc Ta and O₂ molecules.", "Our list of phases has no other structure of this formula, so none was compared.", "The gap in r²SCAN is typically 20 to 30% too narrow, by our tests."], "values": {"formation_energy_eV_per_atom": -2.603, "energy_above_hull_meV_per_atom": 26, "cohesive_energy_eV_per_atom": 6.27, "band_gap_eV": 2.44, "gap_is_direct": false, "least_direct_gap_eV": 3.18, "density_g_per_cm3": 8.38, "volume_Å3_per_atom": 14.89, "magnetic_order": "none", "formation_energy_with_spin_orbit_eV_per_atom": -2.556, "band_gap_with_spin_orbit_eV": 2.42, "least_direct_gap_with_spin_orbit_eV": 3.15, "dimensions_of_bonding": 3, "is_polar": false, "nearest_neighbours_Å": {"Ta–O": 1.77, "Pb–O": 2.64, "Rb–O": 3.17}, "neighbours": {"Rb": "8 O at 3.17 Å [distorted RbO₈ cube]", "Pb": "12 O (4 at 2.64, 4 at 2.80 and 4 at 3.00 Å) [PbO₁₂ cuboctahedron]", "Ta1": "6 O (4 at 1.97 and 2 at 1.98 Å) [TaO₆ octahedron]", "Ta2": "6 O (1 at 1.77, 4 at 2.01 and 1 at 2.41 Å) [TaO₆ octahedron, uneven bonds, angles 79 to 101°]", "O1": "2 Ta at 1.97 Å (180° apart) and 4 Pb at 3.00 Å", "O2": "1 Ta at 1.77 Å and 4 Rb at 3.17 Å", "O3": "2 Ta at 1.98 and 2.41 Å (180° apart) and 4 Pb at 2.80 Å", "O4": "2 Ta at 2.01 Å (158° apart) and 2 Pb at 2.64 Å"}, "shortest_distances_of_other_pairs_Å": {"Pb–Ta": 3.51, "Rb–Rb": 3.94, "Pb–Pb": 3.94, "Ta–Ta": 3.94}, "lowest_mixture_of_other_formulas": [{"formula": "Pb3Ta4O13", "space_group": "Pmma", "share_of_atoms": 0.385, "formation_energy_eV_per_atom": -2.647, "structure_is_by_analogy": true}, {"formula": "RbTaO3", "space_group": "C2/m", "share_of_atoms": 0.312, "formation_energy_eV_per_atom": -2.854, "structure_is_from": "the Materials Project"}, {"formula": "Pb14Ta10O39", "space_group": "Amm2", "share_of_atoms": 0.303, "formation_energy_eV_per_atom": -2.374, "structure_is_by_analogy": true}], "energy_above_that_mixture_meV_per_atom": 26}, "structure": {"cell": {"a": 3.941, "c": 15.345}, "sites": [["Rb", "1a", 0, 0, 0], ["Pb", "2g", 0, 0, 0.3529], ["Ta", "1d", 0.5, 0.5, 0.5], ["Ta", "2h", 0.5, 0.5, 0.2137], ["O", "2e", 0, 0.5, 0.5], ["O", "2h", 0.5, 0.5, 0.0984], ["O", "2h", 0.5, 0.5, 0.3708], ["O", "4i", 0, 0.5, 0.2384]], "relaxed_in": "r²SCAN", "before_relaxation": {"source": "a calculated one, made by putting other elements into a structure from the Materials Project or the Crystallography Open Database and relaxing it with the learned potential PET-OMat", "space_group": "P4/mmm", "cell": {"a": 3.977, "c": 15.542}, "sites": [["Rb", "1a", 0, 0, 0], ["Pb", "2g", 0, 0, 0.3538], ["Ta", "1d", 0.5, 0.5, 0.5], ["Ta", "2h", 0.5, 0.5, 0.2154], ["O", "2e", 0, 0.5, 0.5], ["O", "2h", 0.5, 0.5, 0.1002], ["O", "2h", 0.5, 0.5, 0.371], ["O", "4i", 0, 0.5, 0.2389]]}}, "notes_on_the_results": {"notes": ["Through its 12 O, Pb shares faces with 5 Pb and 8 Ta, and corners with 8 Pb. Through its 6 O, Ta1 shares faces with 8 Pb, and corners with 6 Ta (Ta–O–Ta 180°). Through its 6 O, Ta2 shares faces with 4 Pb, and corners with 5 Ta (Ta–O–Ta 158 to 180°). That count leaves out Rb.", "No moments survive from a start with parallel spins.", "The band gap is indirect, from R to Z. The least direct gap lies at Γ."]}, "run_times": {"relaxation_and_ground_state": ["r²SCAN single point, 3 runs (16 atoms): from 11 s (32 k-points) to 15 s (36 k-points, spin-polarised) on 4 vCPUs (Intel Xeon), summing to 39 s.", "r²SCAN relaxation (16 atoms, 36 k-points, 6 steps): 29 s on 4 vCPUs (Intel Xeon).", "r²SCAN single point with band energies, 2 runs (16 atoms, 36 k-points): 13 s (bands at 41 k-points) and 14 s (bands at 10 k-points) on 4 vCPUs (Intel Xeon).", "r²SCAN+SOC single point with band energies (16 atoms, 32 k-points, bands at 10 k-points): 30 s on 16 vCPUs (Intel Xeon).", "Together these used 14 vCPU-minutes."]}}